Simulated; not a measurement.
{"formula": "Ba4Ir3O10", "space_group": "P2_1/c", "property": "surface energy and work function", "of": {"face": "(1 1 0)", "terminations": ["Ir, with Ba at 0.32 Å beneath it as cut", "Ba, with O at 0.14 Å, Ba at 0.24 Å and O at 0.39 Å beneath it as cut"]}, "method": {"name": "r²SCAN on a slab", "program": "dft", "known_error": "In our r²SCAN tests on four faces of Fe and Ni, work functions were 0.25 to 1.0 eV too low, and Fe's mean surface energy matched measurement; other magnets' are untested."}, "notes": ["The slab was started in the crystal's magnetic order, and no other was tried at the face.", "The surface stress is rough: in our test on one face of a metal, it went from 0.8 to 1.9 N/m with the mesh and the thickness.", "The cut breaks 18.8 Ba–O (2.60 to 3.04 Å), 3.5 Ir–O (2.04 Å) and 1.2 Ir–Ir (2.55 Å) bonds per nm², besides 2.3 Ba–O (3.42 Å) contacts, for the two new faces together.", "The slab's two sides differ, so its energy and stress are their means, and any pair of numbers is in the order of the terminations.", "The slab is bare and stoichiometric. A learned potential (PET-OMat) chose its cut and starting positions, from which r²SCAN relaxed it, with its middle held. A reconstruction may have been missed, and no other thickness was tried.", "The values leave out spin–orbit coupling.", "The remaining notes are on the crystal's structure and ground state.", "Without a U, r²SCAN can turn an insulating oxide or halide with moments into a metal.", "r²SCAN can give a metal moments that are too large, or that the real one lacks, and can choose the wrong order."], "caution": "Some of these results are doubtful; see the notes after them.", "values": {"mean_surface_energy_J_per_m2": 0.91, "work_function_eV": [3.86, 2.53], "mean_tensile_surface_stress_averaged_over_directions_N_per_m": 0.8, "outer_atoms_move_out_from_slab_middle_A": [{"Ir": 0.19}, {"Ba": -0.31}]}, "structure": {"cell": {"a": 7.274, "b": 13.117, "c": 5.786, "beta": 112.56}, "sites": [["Ba", "4e", 0.0833, 0.1374, 0.5354], ["Ba", "4e", 0.4843, 0.1103, 0.2381], ["Ir", "2a", 0, 0, 0], ["Ir", "4e", 0.2412, 0.6499, 0.6332], ["O", "4e", 0.0741, 0.151, 0.0224], ["O", "4e", 0.2224, 0.5256, 0.8393], ["O", "4e", 0.2114, 0.5416, 0.3662], ["O", "4e", 0.2367, 0.7273, 0.9318], ["O", "4e", 0.4695, 0.1491, 0.7296]], "relaxed_in": "r²SCAN", "starting_structure": "a measured one from the Crystallography Open Database", "slab": {"atoms": 68, "thickness_A": 12.0, "surface_cell": {"a": 5.79, "b": 15.0, "gamma": 100.7}}}, "ground_state": {"method": "r²SCAN", "program": "dft", "energy_above_hull_meV_per_atom": 0, "magnetic_order": "ferromagnetic", "kind_of_order_is_decided_in_this_method": false}, "notes_on_the_results": {"notes": ["Relaxing moves O atoms by up to 2.1 Å, so the values are of a face that has rearranged, and may no longer end as it was cut.", "The remaining notes are on the crystal's structure and ground state.", "The magnetic order is undecided, since the lowest states are too close to rank with confidence.", "Spin–orbit coupling takes the ground state's density of states at the Fermi level from 0.24 to 0.36 per eV per atom.", "Spin–orbit coupling takes the ground state's largest spin moment from 0.21 to 0.08 μB."]}, "run_times": {"this_property": ["The learned potential PET-OMat, first guess at the structure, which DFT may not use (34 atoms): 13 s on 4 vCPUs (AMD EPYC).", "The learned potential PET-OMat, screening and relaxations of candidate slabs, 4 runs: from 77 s (at most 96 atoms, 1 face) to 5.4 min (at most 96 atoms, 5 faces) on 16 vCPUs, summing to 14 min.", "r²SCAN relaxation in a fixed cell, 4 runs (spin-polarised, cell with vacuum): from 31 min (34 atoms, 35 k-points, 10 steps) to 2.0 h (68 atoms, 21 k-points, 11 steps) on 16 vCPUs (AMD EPYC), summing to 3.7 h.", "r²SCAN single point, 6 runs (spin-polarised): from 4.6 min (34 atoms, 400 k-points) to 27 min (34 atoms, 440 k-points) on 16 vCPUs (AMD EPYC), summing to 70 min.", "r²SCAN single point (68 atoms, 40 k-points, spin-polarised, cell with vacuum): 18 min on 32 vCPUs (AMD EPYC).", "r²SCAN single point with band energies (34 atoms, 80 k-points, bands at 29 k-points, spin-polarised, cell with vacuum): 10 min on 16 vCPUs (AMD EPYC).", "Together these used 94 vCPU-hours.", "These runs were for 4 cuts of its faces together."]}}